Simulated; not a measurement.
{"formula": "CaMg2Al2N4", "space_group": "Cm", "property": "infrared spectrum", "method": {"name": "r²SCAN, from the harmonic vibrations at Γ and the Born charges", "program": "dft", "known_error": "In our tests of r²SCAN on 200 measured infrared and Raman lines of 41 crystals, half of the frequencies were within 1.6% and nine in ten within 7%, soft ones worst, but no intensity was compared with a measurement."}, "notes": ["By symmetry, the optical modes are 16A′ + 8A″, seen in both Raman and infrared spectra.", "Only a few kinds of bond are examined in naming a mode's motion, so it may also stretch others.", "The lines are at their harmonic, transverse frequencies. Stability away from Γ wasn't calculated. Intensities are areas, averaged over directions and for a mole of the formula as it's written. A relative one has the largest as 100. Brackets give the direction of the field that is absorbed. Only the main shares of the kinetic energy are given.", "The remaining notes are on the crystal's structure and ground state.", "The gap in r²SCAN is typically 20 to 30% too narrow, by our tests."], "caution": "Some of these results are doubtful; see the notes after them.", "values": {"infrared_active_lines": 24, "strongest_line_cm-1": 714, "its_intensity_km_per_mol": 1217, "total_intensity_km_per_mol": 8728, "highest_polar_longitudinal_frequency_cm-1": 836, "lines": [{"frequency_cm-1": 124, "symmetry": "A′ (⊥ b)", "relative_intensity": 22, "raman_active": true, "kinetic_energy": "N 49%, Ca 26%"}, {"frequency_cm-1": 133, "symmetry": "A″ (∥ b)", "relative_intensity": 18, "raman_active": true, "kinetic_energy": "Ca 79%"}, {"frequency_cm-1": 203, "symmetry": "A′ (⊥ b)", "relative_intensity": 14, "raman_active": true, "kinetic_energy": "Ca 48%, Mg 26%, N 17%"}, {"frequency_cm-1": 225, "symmetry": "A′ (⊥ b)", "relative_intensity": 5, "raman_active": true, "kinetic_energy": "Ca 53%, Mg 23%, N 20%"}, {"frequency_cm-1": 242, "symmetry": "A″ (∥ b)", "relative_intensity": 0, "raman_active": true, "kinetic_energy": "Mg 43%, N 33%, Al 25%"}, {"frequency_cm-1": 267, "symmetry": "A′ (⊥ b)", "relative_intensity": 33, "raman_active": true, "kinetic_energy": "Mg 54%, N 19%"}, {"frequency_cm-1": 322, "symmetry": "A″ (∥ b)", "relative_intensity": 0, "raman_active": true, "kinetic_energy": "Al 39%, Mg 36%, N 25%"}, {"frequency_cm-1": 325, "symmetry": "A′ (⊥ b)", "relative_intensity": 13, "raman_active": true, "kinetic_energy": "Mg 61%, N 19%, Al 15%"}, {"frequency_cm-1": 339, "symmetry": "A″ (∥ b)", "relative_intensity": 0, "raman_active": true, "kinetic_energy": "Al 39%, Mg 35%, N 27%"}, {"frequency_cm-1": 348, "symmetry": "A′ (⊥ b)", "relative_intensity": 24, "raman_active": true, "kinetic_energy": "N 37%, Al 33%, Mg 28%"}, {"frequency_cm-1": 403, "symmetry": "A′ (⊥ b)", "relative_intensity": 8, "raman_active": true, "kinetic_energy": "Al 36%, N 32%, Mg 30%"}, {"frequency_cm-1": 446, "symmetry": "A′ (⊥ b)", "relative_intensity": 9, "raman_active": true, "kinetic_energy": "Al 54%, N 35%"}, {"frequency_cm-1": 494, "symmetry": "A′ (⊥ b)", "relative_intensity": 6, "raman_active": true, "kinetic_energy": "Mg 53%, N 34%"}, {"frequency_cm-1": 502, "symmetry": "A′ (⊥ b)", "relative_intensity": 26, "raman_active": true, "kinetic_energy": "N 59%, Al 34%"}, {"frequency_cm-1": 525, "symmetry": "A″ (∥ b)", "relative_intensity": 89, "raman_active": true, "kinetic_energy": "N 67%, Al 18%, Mg 15%", "motion": "stretches Al–N"}, {"frequency_cm-1": 541, "symmetry": "A″ (∥ b)", "relative_intensity": 7, "raman_active": true, "kinetic_energy": "N 76%", "motion": "stretches Al–N"}, {"frequency_cm-1": 555, "symmetry": "A′ (⊥ b)", "relative_intensity": 58, "raman_active": true, "kinetic_energy": "N 46%, Al 28%, Mg 24%"}, {"frequency_cm-1": 562, "symmetry": "A″ (∥ b)", "relative_intensity": 69, "raman_active": true, "kinetic_energy": "N 70%, Mg 30%"}, {"frequency_cm-1": 572, "symmetry": "A′ (⊥ b)", "relative_intensity": 45, "raman_active": true, "kinetic_energy": "N 51%, Al 40%"}, {"frequency_cm-1": 644, "symmetry": "A′ (⊥ b)", "relative_intensity": 74, "raman_active": true, "kinetic_energy": "N 76%"}, {"frequency_cm-1": 653, "symmetry": "A″ (∥ b)", "relative_intensity": 61, "raman_active": true, "kinetic_energy": "N 68%, Al 32%", "motion": "stretches Al–N"}, {"frequency_cm-1": 714, "symmetry": "A′ (⊥ b)", "relative_intensity": 100, "raman_active": true, "kinetic_energy": "N 77%, Al 22%", "motion": "stretches Al–N"}, {"frequency_cm-1": 720, "symmetry": "A′ (⊥ b)", "relative_intensity": 33, "raman_active": true, "kinetic_energy": "N 84%", "motion": "stretches Al–N"}, {"frequency_cm-1": 795, "symmetry": "A′ (⊥ b)", "relative_intensity": 3, "raman_active": true, "kinetic_energy": "N 89%", "motion": "stretches Al–N"}]}, "structure": {"cell": {"a": 11.291, "b": 3.264, "c": 8.027, "beta": 133.36}, "sites": [["Ca", "2a", 0, 0, 0], ["Mg", "2a", 0.1978, 0, 0.8375], ["Mg", "2a", 0.6685, 0, 0.4817], ["Al", "2a", 0.412, 0, 0.6134], ["Al", "2a", 0.8458, 0, 0.2077], ["N", "2a", 0.2853, 0, 0.6865], ["N", "2a", 0.4304, 0, 0.1884], ["N", "2a", 0.6258, 0, 0.9077], ["N", "2a", 0.8577, 0, 0.4523]], "relaxed_in": "r²SCAN", "starting_structure": "a calculated one, made by putting other elements into a structure from the Materials Project or the Crystallography Open Database and relaxing it with the learned potential PET-OMat"}, "ground_state": {"method": "r²SCAN", "program": "dft", "energy_above_hull_meV_per_atom": 8, "magnetic_order": "none"}, "notes_on_the_results": {"notes": ["The second strongest line, at 525 cm⁻¹, is 89% as strong as the strongest, so a small error could make them change places.", "The Born charges, as means over directions and each element's atoms, are 2.51 for Ca, 1.74 for Mg, 2.42 for Al and −2.71 for N. A line's dipole needn't follow from the mean Born charges, since their principal values run from −3.51 to −2.27 for N.", "The remaining notes are on the crystal's structure and ground state.", "The crystal lies 8 meV per atom above another structure of this formula, one from our own calculations in space group P4/m."]}, "run_times": {"this_property": ["r²SCAN DFPT Γ-point phonons, permittivity and Born charges with their ground state (9 atoms, 160 k-points, further k-points of its own for the field's response): 23 s on 16 vCPUs (AMD EPYC)."]}}